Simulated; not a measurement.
{"formula": "RbKMg2H6", "space_group": "P4/mmm", "property": "orbital make-up of the electronic states", "method": {"name": "r²SCAN, with Löwdin's projections of the states", "program": "our DFT code", "known_error": "In our tests on 61 crystals, our DFT code and VASP agreed within 0.05 eV on a centre and 1 point on a share nine times in ten, but another choice of orbitals often changes a share by 10 to 60% of itself, and typically moves a centre by 0.1 eV, or by 0.3 for an early metal's d and 0.7 for a metal's p."}, "notes": ["Our DFT code projects the states on free atoms' orbitals, made orthogonal by Löwdin's method, and our own script averages over energy, so counts and shares are approximate.", "A shell's centre is the mean energy of the middle 80% of its filled states, over all its element's atoms, and its marks are the means around their 10% and 90% points. Its count includes its share of the bonds, so a formally empty shell has one too.", "Energies are from the valence-band top, and states are counted down to −12 eV, or −17 for Rb 4p and K 3p. A shell may have gaps between its marks, so its centre is a mean and needn't be a level. Weight in a distant band can pull a mark far out, and the centre too.", "The shares of the highest filled and the lowest empty state are means over any states that are degenerate with them. Those within 0.3 eV can differ, since a flatter band nearby can outweigh that state.", "These states are calculated without spin–orbit coupling, which would split Rb 4p.", "The remaining notes are on the crystal's structure and ground state.", "The gap in r²SCAN is typically 20 to 30% too narrow, by our tests."], "caution": "Some of these results are doubtful; see the notes after them.", "values": {"filled_shells": {"Rb 4p": {"electrons_per_atom": 6.0, "centre_eV": -9.9, "lower_mark_eV": -10.1, "upper_mark_eV": -9.5}, "K 3p": {"electrons_per_atom": 6.0, "centre_eV": -12.73, "lower_mark_eV": -12.8, "upper_mark_eV": -12.6}, "H 1s": {"electrons_per_atom": 1.6, "centre_eV": -1.76, "lower_mark_eV": -3.6, "upper_mark_eV": -0.6}}, "shares_within_0.3_eV_of_the_valence_band_top_percent": {"H 1s": 97, "the rest": 3}, "shares_within_0.3_eV_of_the_conduction_band_bottom_percent": {"H 1s": 3, "the rest": 97}, "shares_of_the_highest_filled_state_percent": {"H 1s": 98, "the rest": 2}, "shares_of_the_lowest_empty_state_percent": {"the rest": 100}}, "structure": {"cell": {"a": 4.046, "c": 8.093}, "sites": [["Rb", "1a", 0, 0, 0], ["K", "1b", 0, 0, 0.5], ["Mg", "2h", 0.5, 0.5, 0.2551], ["H", "1c", 0.5, 0.5, 0], ["H", "1d", 0.5, 0.5, 0.5], ["H", "4i", 0, 0.5, 0.2564]], "relaxed_in": "r²SCAN", "starting_structure": "a calculated one, made by putting other elements into a structure from the Materials Project or the Crystallography Open Database and relaxing it with the learned potential PET-OMat"}, "ground_state": {"method": "r²SCAN", "program": "our DFT code", "energy_above_hull_meV_per_atom": 5, "magnetic_order": "none"}, "notes_on_the_results": {"notes": ["The highest energy at which Rb 4p holds most of the states is −9.61 eV, and the next band begins 4.30 eV above that. The highest energy at which K 3p holds most of the states is −12.61 eV, and the next band begins 2.35 eV above that.", "The rest of the states lies in shells that aren't named, such as most elements' outer s, or in no orbital, as between the atoms. At the conduction-band bottom it is so large that the named shells are a poor description. Most metals' empty p shells aren't projected on, so their neighbours' counts and shares take in part of that weight."]}, "run_times": {"this_property": ["Our DFT code, r²SCAN single point with density of states (10 atoms, 108 k-points, 1,372-point k-mesh for the density of states): 5 s on 16 vCPUs (AMD EPYC)."]}}